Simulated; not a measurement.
{"material": "amorphous Sc₀.₆Al₀.₄O₀.₉₁N₀.₃₉ on 4H-SiC", "family": "amorphous insulators on GaN and silicon carbide", "design": {"channel": "4H-SiC", "host": "Sc", "guest": "Al", "share": 0.4, "nitrogen": 0.3}, "what": "one cell of amorphous Sc₀.₆Al₀.₄O₀.₉₁N₀.₃₉", "formula": "Al20Sc30N20O45", "method": "Quenched from the melt with the learned potential PET-MAD, which also gave the vibrations, and relaxed with its cell in r²SCAN (our DFT code). The gap with vibrations is from one snapshot, so its difference from the gap at rest is noisy. A gap is at Γ. It passes over one filled level for every 20 anions, and up to as many empty ones that are spread over fewer than ten atoms. Our DFT code is version 0.2.0, and VASP is version 6.6.1, in our patched build r10. PET-MAD gives forces in two ways, as the gradient of its energy and by a quicker direct prediction, which needn't agree with it. This cell was quenched with the gradient, and the glasses in the method's own check against measurements with the direct forces. The optical permittivity is from r²SCAN in VASP.", "check_against_measurements": {"summary": "Barriers for holes were compared with 18 photoemission values from three groups, mostly of simple oxides on GaN. A change of insulator within one group's values was 0.63 eV off, against 1.03 eV for predicting no change, but among the metal oxides alone it was hardly better than predicting no change. Barriers for electrons failed the same check (1.6 eV off, no better than no change), and oxynitrides, the interface's own dipole and the other properties are unchecked.", "properties": {"barrier for holes": {"bar": "missed, with an error in a change of 0.63 eV, where 0.5 was allowed and predicting no change gives 1.03", "least_change_taken_as_resolved": "0.65 eV"}}, "failed": {"barrier for electrons": "an error in a change of 1.63 eV, against a bar of 0.50 and 1.60 for predicting no change"}}, "known_limit": "Against 12 measured cases on GaN and SiC, ten of this method's conduction edges were within about 0.8 eV, as often high as low. MgO's was about 3 eV too low, and that of an oxide of Al and Ti 1.5 eV too high. So a change in the barrier for electrons between insulators was no better than predicting none.", "caveats": ["By our own rule, a cell is partly crystallised if its cations' strongest Bragg peak is over half a perfect crystal's. Glassy ones have 0.15 to 0.4 of it, and some lie between.", "The hybrid's gaps of these glasses can miss those of real films by about 2 eV either way. Silica's is 9.9 eV against a measured 8.9 (Afanas'ev and Stesmans, 2000), and MgO's barriers on GaN are 2.3 eV for holes and 0.1 for electrons, against a measured 1.2 and 2.8 (Supardan and colleagues, 2019)."], "quench_ps": 13.8, "partly_crystallised": false, "density_g_cm3": 3.372, "optical_permittivity_zz": 4.315, "gap_ev": {"r2scan": 3.293, "hse06": 4.16, "dielectric_dependent_pbe0": 4.757, "dielectric_dependent_pbe0_with_vibrations": 4.606}, "cations": {"Al": {"anions_around": 4.15, "median_bond_angstrom": 1.821}, "Sc": {"anions_around": 5.833, "median_bond_angstrom": 2.146}}, "largest_force_left_ev_angstrom": 0.052, "structure_from_learned_potential": {"lattice_angstrom": [[11.256, 0.0, 0.0], [0.0, 11.256, 0.0], [0.0, 0.0, 11.256]], "sites_fractional": [["O", 0.3706, 0.6584, 0.4603], ["O", 0.7853, 0.5599, 0.9815], ["O", 0.7982, 0.0683, 0.0912], ["N", 0.2162, 0.4995, 0.3354], ["Al", 0.6895, 0.4625, 0.0617], ["O", 0.1523, 0.3328, 0.8552], ["O", 0.8422, 0.8565, 0.515], ["Al", 0.4241, 0.2329, 0.275], ["Sc", 0.7609, 0.6873, 0.6049], ["Al", 0.407, 0.324, 0.5015], ["N", 0.139, 0.9435, 0.5464], ["Al", 0.8454, 0.6758, 0.0908], ["Sc", 0.0158, 0.5572, 0.6549], ["Sc", 0.3825, 0.1032, 0.9259], ["Al", 0.4476, 0.9511, 0.1636], ["O", 0.9324, 0.7089, 0.6809], ["Al", 0.7686, 0.2964, 0.8969], ["Sc", 0.8968, 0.9075, 0.0083], ["Al", 0.437, 0.5641, 0.0242], ["Al", 0.0054, 0.3624, 0.8083], ["O", 0.9577, 0.51, 0.8227], ["N", 0.4664, 0.3965, 0.3694], ["O", 0.0676, 0.345, 0.1228], ["O", 0.7308, 0.9232, 0.9152], ["Sc", 0.0202, 0.8002, 0.5361], ["Sc", 0.4796, 0.672, 0.5933], ["O", 0.4588, 0.0431, 0.7797], ["N", 0.9108, 0.1131, 0.5591], ["O", 0.5993, 0.7981, 0.5436], ["N", 0.6886, 0.361, 0.7659], ["O", 0.8897, 0.8216, 0.1642], ["Al", 0.5996, 0.8633, 0.3898], ["O", 0.529, 0.0197, 0.0436], ["Sc", 0.2811, 0.01, 0.4153], ["Sc", 0.919, 0.3412, 0.4928], ["O", 0.0707, 0.9457, 0.0458], ["Sc", 0.3055, 0.4141, 0.7743], ["Sc", 0.5469, 0.1142, 0.4868], ["N", 0.4229, 0.595, 0.1827], ["O", 0.714, 0.7594, 0.3398], ["O", 0.3056, 0.9342, 0.0835], ["N", 0.667, 0.0138, 0.393], ["O", 0.1416, 0.0735, 0.2672], ["N", 0.709, 0.6759, 0.7837], ["Al", 0.7823, 0.0083, 0.517], ["Sc", 0.5605, 0.2101, 0.7518], ["O", 0.5829, 0.2215, 0.2588], ["Sc", 0.0555, 0.604, 0.3113], ["N", 0.4901, 0.8349, 0.2683], ["N", 0.75, 0.3337, 0.4122], ["Sc", 0.5402, 0.9282, 0.6657], ["Sc", 0.6877, 0.4025, 0.5792], ["Sc", 0.2889, 0.982, 0.6767], ["Sc", 0.6023, 0.521, 0.8041], ["O", 0.6835, 0.1587, 0.8847], ["Sc", 0.0881, 0.8594, 0.2214], ["O", 0.3167, 0.3254, 0.1954], ["O", 0.0982, 0.249, 0.4497], ["N", 0.9233, 0.234, 0.8677], ["O", 0.9806, 0.0097, 0.7776], ["Al", 0.6748, 0.0466, 0.9931], ["Al", 0.2379, 0.0743, 0.1447], ["O", 0.4724, 0.6933, 0.9336], ["Al", 0.3626, 0.4692, 0.2681], ["O", 0.4132, 0.2677, 0.8467], ["O", 0.4353, 0.545, 0.7373], ["N", 0.6731, 0.0594, 0.6396], ["O", 0.8851, 0.9922, 0.3223], ["N", 0.2869, 0.5179, 0.9682], ["N", 0.1577, 0.6992, 0.179], ["O", 0.2022, 0.7469, 0.9301], ["Sc", 0.2182, 0.3425, 0.0283], ["O", 0.9107, 0.7392, 0.9538], ["Al", 0.6184, 0.3726, 0.3183], ["Sc", 0.0026, 0.1055, 0.3777], ["Sc", 0.6374, 0.7661, 0.9277], ["Sc", 0.3304, 0.7242, 0.289], ["N", 0.2251, 0.1608, 0.0116], ["O", 0.852, 0.499, 0.5758], ["Al", 0.8572, 0.6303, 0.8518], ["Sc", 0.5992, 0.6662, 0.2284], ["O", 0.9862, 0.4357, 0.3588], ["Al", 0.2001, 0.8941, 0.9726], ["O", 0.3787, 0.0846, 0.2245], ["Al", 0.1593, 0.2756, 0.5952], ["O", 0.2378, 0.8706, 0.3231], ["O", 0.9134, 0.2188, 0.2629], ["O", 0.6881, 0.7269, 0.0912], ["Al", 0.0463, 0.0481, 0.6328], ["Sc", 0.3223, 0.6741, 0.8129], ["O", 0.087, 0.6308, 0.5028], ["Al", 0.8497, 0.8377, 0.3262], ["O", 0.2387, 0.9834, 0.8529], ["N", 0.1732, 0.142, 0.6839], ["Sc", 0.8294, 0.1006, 0.7463], ["O", 0.557, 0.4718, 0.9786], ["O", 0.3734, 0.1888, 0.4213], ["Sc", 0.9285, 0.2272, 0.0752], ["O", 0.9152, 0.5801, 0.1931], ["Sc", 0.245, 0.5452, 0.5156], ["O", 0.2031, 0.5733, 0.7081], ["O", 0.5343, 0.2771, 0.5834], ["O", 0.9942, 0.7765, 0.3572], ["Sc", 0.7489, 0.126, 0.2675], ["Sc", 0.1328, 0.3448, 0.2961], ["Al", 0.2026, 0.6368, 0.0416], ["N", 0.4213, 0.9897, 0.5397], ["N", 0.7866, 0.3299, 0.0599], ["O", 0.0327, 0.3631, 0.6482], ["Sc", 0.8481, 0.4194, 0.2424], ["O", 0.6194, 0.5607, 0.5898], ["N", 0.6748, 0.4909, 0.2206], ["N", 0.2864, 0.375, 0.5917], ["O", 0.3978, 0.7971, 0.7058], ["Sc", 0.114, 0.133, 0.8564]]}, "structure_after_r2scan": {"lattice_angstrom": [[11.183, -0.171, -0.129], [-0.171, 11.342, 0.288], [-0.129, 0.288, 11.226]], "sites_fractional": [["O", 0.3717, 0.6576, 0.4672], ["O", 0.7576, 0.5749, 0.9639], ["O", 0.7851, 0.0859, 0.1065], ["N", 0.2137, 0.504, 0.3355], ["Al", 0.6884, 0.4614, 0.061], ["O", 0.1511, 0.3282, 0.8558], ["O", 0.8457, 0.8687, 0.5448], ["Al", 0.4182, 0.2376, 0.276], ["Sc", 0.7554, 0.7062, 0.591], ["Al", 0.4043, 0.3252, 0.4993], ["N", 0.1245, 0.9543, 0.5463], ["Al", 0.8487, 0.6809, 0.0804], ["Sc", 0.01, 0.5443, 0.6444], ["Sc", 0.3884, 0.1066, 0.9286], ["Al", 0.4496, 0.9575, 0.1727], ["O", 0.931, 0.6931, 0.6792], ["Al", 0.7689, 0.2976, 0.8979], ["Sc", 0.92, 0.9025, 0.9626], ["Al", 0.4459, 0.5457, 0.0227], ["Al", 0.0025, 0.354, 0.8078], ["O", 0.9478, 0.4975, 0.818], ["N", 0.4653, 0.4025, 0.3671], ["O", 0.0654, 0.3408, 0.1231], ["O", 0.7406, 0.9358, 0.9123], ["Sc", 0.0166, 0.8023, 0.5305], ["Sc", 0.4881, 0.6694, 0.5976], ["O", 0.455, 0.0454, 0.7801], ["N", 0.9066, 0.1174, 0.5592], ["O", 0.5978, 0.8105, 0.5434], ["N", 0.6862, 0.3666, 0.7661], ["O", 0.9007, 0.8271, 0.1394], ["Al", 0.6062, 0.8685, 0.3895], ["O", 0.5286, 0.0204, 0.0469], ["Sc", 0.2731, 0.0092, 0.4207], ["Sc", 0.9125, 0.3216, 0.4907], ["O", 0.0817, 0.9461, 0.0326], ["Sc", 0.3083, 0.4062, 0.7724], ["Sc", 0.5424, 0.1179, 0.4905], ["N", 0.4059, 0.6029, 0.1687], ["O", 0.7205, 0.771, 0.3399], ["O", 0.3042, 0.9352, 0.1006], ["N", 0.6621, 0.0221, 0.4001], ["O", 0.1372, 0.0626, 0.2642], ["N", 0.7047, 0.6784, 0.7639], ["Al", 0.7771, 0.0113, 0.5278], ["Sc", 0.56, 0.2137, 0.7497], ["O", 0.5752, 0.2313, 0.2546], ["Sc", 0.054, 0.6069, 0.3109], ["N", 0.4937, 0.834, 0.2716], ["N", 0.7438, 0.3287, 0.4083], ["Sc", 0.5297, 0.9258, 0.6716], ["Sc", 0.6875, 0.4139, 0.5722], ["Sc", 0.2837, 0.0009, 0.6855], ["Sc", 0.605, 0.5187, 0.8178], ["O", 0.6799, 0.1595, 0.8884], ["Sc", 0.0955, 0.8611, 0.2172], ["O", 0.3085, 0.3307, 0.1997], ["O", 0.1004, 0.2421, 0.4493], ["N", 0.92, 0.2248, 0.8765], ["O", 0.9707, 0.9978, 0.7926], ["Al", 0.6771, 0.0449, 0.0011], ["Al", 0.2406, 0.075, 0.1485], ["O", 0.5002, 0.6657, 0.9267], ["Al", 0.3565, 0.4733, 0.2683], ["O", 0.4146, 0.2663, 0.8388], ["O", 0.4426, 0.537, 0.7336], ["N", 0.6678, 0.0609, 0.6467], ["O", 0.8776, 0.9922, 0.318], ["N", 0.2924, 0.5136, 0.9664], ["N", 0.1641, 0.7066, 0.1806], ["O", 0.2408, 0.7457, 0.9447], ["Sc", 0.2148, 0.3451, 0.0297], ["O", 0.9083, 0.734, 0.9346], ["Al", 0.6139, 0.3765, 0.315], ["Sc", 0.0024, 0.0946, 0.3836], ["Sc", 0.656, 0.7533, 0.9191], ["Sc", 0.3305, 0.7293, 0.2995], ["N", 0.2359, 0.1655, 0.014], ["O", 0.8559, 0.4769, 0.5692], ["Al", 0.8601, 0.6286, 0.8263], ["Sc", 0.6012, 0.672, 0.2271], ["O", 0.9847, 0.4355, 0.3595], ["Al", 0.2147, 0.8877, 0.9799], ["O", 0.3806, 0.0861, 0.2326], ["Al", 0.1559, 0.2712, 0.5962], ["O", 0.2363, 0.864, 0.3405], ["O", 0.9149, 0.2234, 0.2749], ["O", 0.6958, 0.7339, 0.0939], ["Al", 0.0328, 0.0452, 0.6425], ["Sc", 0.3237, 0.6598, 0.8144], ["O", 0.0848, 0.6325, 0.4989], ["Al", 0.852, 0.8443, 0.2887], ["O", 0.2452, 0.9868, 0.8618], ["N", 0.1634, 0.1388, 0.6938], ["Sc", 0.8108, 0.0882, 0.7656], ["O", 0.551, 0.443, 0.9866], ["O", 0.3679, 0.1919, 0.4225], ["Sc", 0.9228, 0.2264, 0.0838], ["O", 0.9162, 0.5825, 0.1831], ["Sc", 0.2429, 0.5438, 0.5182], ["O", 0.2051, 0.5663, 0.7051], ["O", 0.5341, 0.2778, 0.5802], ["O", 0.9856, 0.7813, 0.3505], ["Sc", 0.7422, 0.1395, 0.2755], ["Sc", 0.1251, 0.347, 0.2974], ["Al", 0.2481, 0.6366, 0.0678], ["N", 0.4112, 0.9943, 0.547], ["N", 0.7924, 0.3413, 0.0587], ["O", 0.0329, 0.3544, 0.648], ["Sc", 0.8474, 0.4211, 0.241], ["O", 0.6277, 0.5743, 0.552], ["N", 0.6725, 0.4983, 0.2157], ["N", 0.2861, 0.3714, 0.5909], ["O", 0.4106, 0.7854, 0.7135], ["Sc", 0.1145, 0.13, 0.8704]]}, "run_times": ["r²SCAN and HSE06 on the channel's crystal in our DFT code (8 atoms): 8 s on 16 vCPUs (Intel Xeon).", "melt and quench of the insulator on the channel with PET-MAD, 10 runs (289 atoms): 1,029 to 3,092 s each on 16 vCPUs (AMD EPYC, Intel Xeon).", "r²SCAN relaxation of the stack in our DFT code, 10 runs (385 atoms): 173 to 408 s each on 16 vCPUs (AMD EPYC, Intel Xeon).", "melt, quench and vibrations of the glass with PET-MAD, on its energy's gradient, 6 runs (115 atoms): 3,860 to 3,958 s each on 4 vCPUs (AMD EPYC).", "r²SCAN relaxation of the glass in our DFT code, 6 runs (115 atoms): 94 to 267 s each on 16 vCPUs (AMD EPYC).", "levels of the glass in our DFT code, once with HSE06 and twice with dielectric-dependent PBE0, 6 runs (115 atoms): 225 to 533 s each on 16 vCPUs (AMD EPYC)."]}